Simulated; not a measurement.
{"formula": "Sc2Au3", "space_group": "I4/mmm", "property": "optical response and colour of a metal", "method": {"name": "r²SCAN", "program": "dft", "known_error": "In our tests on 21 metals, its reflectance near 633 nm missed the measured one by 4 percentage points in the median, but by 19 to 28 in copper, TiN and AuAl₂, and in an earlier test by 38 in VN."}, "notes": ["The spectrum is that of independent particles, without local fields or spin–orbit coupling. The free electrons' damping isn't calculated, but taken as 0.1 eV. The transitions between bands are smeared by 0.1 eV, and their lifetimes, which would smooth peaks and dips, are left out.", "A reflectance is a flat surface's at normal incidence, and the colour is that of its mirror reflection in daylight. They and ε are means over polarisations. The film is free-standing and has that mean ε, and the sunlight is AM1.5G. The sphere is far smaller than the wavelength, and a value for a range is a mean over photon energy.", "r²SCAN puts the filled d bands of Au too high, so any transitions from them begin too low, in a true metal by some tenths of an eV.", "The lowest plasmon is taken as the first energy at which ε₁ rises through zero with an ε₂ under 2, or under 5 if that zero is sharp. The strongest peak of energy loss can lie far higher. Over 8 eV ε₁ often grazes zero, so the plasmon can be many eV wide, and another zero could have counted. Its energy hasn't been tested against measurement."], "structure": {"cell": {"a": 3.512, "c": 15.222}, "sites": [["Sc", "4e", 0, 0, 0.3916], ["Au", "2a", 0, 0, 0], ["Au", "4e", 0, 0, 0.1979]], "relaxed_in": "r²SCAN", "starting_structure": "a calculated one, made by putting other elements into a structure from the Materials Project or the Crystallography Open Database and relaxing it with the learned potential PET-OMat"}, "values": {"unscreened_plasma_energy_of_free_electrons_eV": 4.35, "least_unscreened_plasma_energy_over_polarisations_eV": 4.01, "polarisation_of_plasmon_and_onset": "across c", "lowest_plasmon_eV": 11.49, "interband_onset_eV": null, "reflectance_percent": {"450 nm": 45, "550 nm": 44, "633 nm": 43, "650 nm": 42}, "permittivity_at_633_nm": {"ε1": 6.3, "ε2": 15}, "interband_ε2": {"0.5 eV": 27, "0.75 eV": 49, "1 eV": 20, "1.25 eV": 10, "1.5 eV": 11, "2 eV": 15, "3 eV": 13, "5 eV": 10}, "colour_CIELAB": {"L*": 72, "a*": 1, "b*": -1, "C*": 1}, "sunlight_absorbed_by_an_opaque_piece_percent": 49, "daylight_through_a_10_nm_film_percent": 30, "width_of_hyperbolic_range_eV": 0.0, "absorption_of_a_small_sphere_in_water_um2_per_um3": {"400 to 700 nm": 15, "700 to 1350 nm": 8.9}, "mean_interband_ε2_from_800_to_2500_nm": 25}, "ground_state": {"method": "r²SCAN", "program": "dft", "energy_above_hull_meV_per_atom": 10, "magnetic_order": "none"}, "notes_on_the_results": {"notes": ["The free electrons' plasma energy is 4.35 eV (4.5 across c and 4.0 along c). The plasmon is given for light polarised across c, where the crystal conducts best. That polarisation's ε₁ first rises through zero at 1.30 eV, but with an ε₂ of 11 that is too damped to count as a plasmon. The lowest zero that is sharp, or has little loss, is the plasmon at 11.49 eV.", "Up to 8 eV, the mean ε₂ of the transitions between bands has local peaks of 51 at 0.7 eV, 15 at 2.8 eV and 13 at 5.8 eV. For light polarised across c, the ε₂ of the transitions between bands is already over 1 at 0.3 eV, the lowest energy that is looked at, so no onset is given. A clear window, in which it stays under 1 just above the plasmon, is looked for only where the plasmon lies under 5 eV.", "At 633 nm, depending on the polarisation, it reflects 42% across c and 47% along c, a contrast of 5 points.", "Between 0.5 and 5 eV, a small sphere of it in water absorbs with its most prominent peak at 1.48 eV, where its cross-section for each volume is 13 μm² per μm³ and ε is −2.6 + 7.5i for the polarisation that absorbs most. By 5 eV that cross-section has risen further, to 37. The sphere's plasmon needs ε₁ near −3.5 and a small ε₂.", "From 2.98 eV to 3.22 eV, ε₁ is negative for one polarisation and positive for another, and that is the widest of several such stretches. But to count as hyperbolic it has to be larger in size than ε₂ in both, and no such range is 0.05 eV wide. Within that stretch it comes nearest at 3.15 eV, where ε is −0.63 + 11i across c and 0.55 + 10i along c.", "The remaining notes are on the crystal's structure and ground state.", "The crystal's relaxation began in space group Cmcm with 10 atoms in the primitive cell, and ended within 0.03 Å of the higher symmetry of space group I4/mmm."]}, "run_times": {"this_property": ["r²SCAN single point with independent-particle optics (5 atoms, 576 k-points, 79 bands, k·p interpolation between the k-points): 35 s on 4 vCPUs (AMD EPYC)."]}}